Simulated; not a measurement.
{"series": "Exchange of X in SnX4 with NH3, in the gas", "what_changes": "the ligand X", "about": "These values are gathered from the members' own records, and the series may have further members that aren't given here. A pair of members is compared in the methods that have both. The methods disagree on it if two put it in opposite orders, each by more than any stated margin, and it's otherwise too close to tell if one is within that margin. Signs are counted likewise. A percentage is null where the mean size is within the margin. Agreement between methods doesn't show that they're right.", "quantities": [{"quantity": "the reaction's enthalpy at 298 K, in kJ/mol", "methods_and_checks": ["Single points, in Gaussian bases, on PBE0-D3(BJ) structures, with shared vibrational and spin–orbit terms. CCSD(T) is in a triple-zeta basis, with MP2's correction to quadruple zeta. A member may never have been made. The check that follows covers only the members that are marked as within it. On 30 measured exchange enthalpies (nearly all the mean, per ligand, of replacing all of a centre's halides, methyls or hydrides with HF or water), ωB97M-V is off by a mean of 5 kJ/mol (11%), and passes the marks that were set beforehand."], "members": [{"member": "SnMe4 (X = Me)", "ωB97M-V": -20.6, "PBE0-D3(BJ)": -18.3, "r²SCAN-D4": -24.4, "ωB97M(2)": -22.1, "CCSD(T)": -21.3}, {"member": "SnEt4 (X = Et)", "ωB97M-V": -23.3, "PBE0-D3(BJ)": -21.3, "r²SCAN-D4": -27.6, "ωB97M(2)": -24.5, "CCSD(T)": -22.6}, {"member": "SnF4 (X = F)", "ωB97M-V": 22.2, "PBE0-D3(BJ)": 18.7, "r²SCAN-D4": 28.8, "ωB97M(2)": 22.5, "CCSD(T)": 15.8}, {"member": "SnCl4 (X = Cl)", "ωB97M-V": 66.8, "PBE0-D3(BJ)": 68.6, "r²SCAN-D4": 68.4, "ωB97M(2)": 65.3, "CCSD(T)": 62.8}, {"member": "SnBr4 (X = Br)", "ωB97M-V": 85.0, "PBE0-D3(BJ)": 89.7, "r²SCAN-D4": 86.7, "ωB97M(2)": 86.1, "CCSD(T)": 82.5}, {"member": "SnI4 (X = I)", "ωB97M-V": 98.8, "PBE0-D3(BJ)": 106.6, "r²SCAN-D4": 99.5, "ωB97M(2)": 101.6, "CCSD(T)": 98.3}, {"member": "Sn(NMe2)4 (X = NMe2, dimethylamido)", "ωB97M-V": 0.6, "PBE0-D3(BJ)": -0.3, "r²SCAN-D4": -0.8, "ωB97M(2)": 1.3, "CCSD(T)": 2.8}, {"member": "Sn(NEtMe)4 (X = NEtMe, ethylmethylamido)", "ωB97M-V": -0.8, "PBE0-D3(BJ)": -1.9, "r²SCAN-D4": -3.9, "ωB97M(2)": -0.2}, {"member": "Sn(NEt2)4 (X = NEt2, diethylamido)", "ωB97M-V": -2.4, "PBE0-D3(BJ)": -4.9, "r²SCAN-D4": -8.1, "ωB97M(2)": -3.3}, {"member": "Sn(OMe)4 (X = OMe, methoxo)", "ωB97M-V": 13.7, "PBE0-D3(BJ)": 12.1, "r²SCAN-D4": 18.5, "ωB97M(2)": 16.3, "CCSD(T)": 15.0}, {"member": "Sn(OEt)4 (X = OEt, ethoxo)", "ωB97M-V": 23.2, "PBE0-D3(BJ)": 20.9, "r²SCAN-D4": 28.6, "ωB97M(2)": 24.7, "CCSD(T)": 23.7}, {"member": "Sn(OiPr)4 (X = OiPr, isopropoxo)", "ωB97M-V": 33.3, "PBE0-D3(BJ)": 29.1, "r²SCAN-D4": 35.7, "ωB97M(2)": 31.5}, {"member": "Sn(OtBu)4 (X = OtBu, tert-butoxo)", "ωB97M-V": 34.8, "PBE0-D3(BJ)": 30.3, "r²SCAN-D4": 36.3, "ωB97M(2)": 36.3}], "agreement": {"margin": 4.0, "all methods": {"on_each_member's_sign": {"agree": 10, "disagree": 0, "too_close_to_tell": 3}, "on_each_pair's_order": {"agree": 71, "disagree": 0, "too_close_to_tell": 7}}, "PBE0-D3(BJ) against ωB97M-V": {"on_each_member's_sign": {"agree": 10, "disagree": 0, "too_close_to_tell": 3}, "on_each_pair's_order": {"agree": 72, "disagree": 0, "too_close_to_tell": 6}, "mean_difference": -0.154, "mean_absolute_difference_as_percent_of_the_mean_size": 9.2, "mean_absolute_difference_in_changes_between_members_as_percent_of_their_mean_size": 9.5}, "r²SCAN-D4 against ωB97M-V": {"on_each_member's_sign": {"agree": 10, "disagree": 0, "too_close_to_tell": 3}, "on_each_pair's_order": {"agree": 72, "disagree": 0, "too_close_to_tell": 6}, "mean_difference": 0.492, "mean_absolute_difference_as_percent_of_the_mean_size": 10.1, "mean_absolute_difference_in_changes_between_members_as_percent_of_their_mean_size": 10.5}, "ωB97M(2) against ωB97M-V": {"on_each_member's_sign": {"agree": 10, "disagree": 0, "too_close_to_tell": 3}, "on_each_pair's_order": {"agree": 72, "disagree": 0, "too_close_to_tell": 6}, "mean_difference": 0.323, "mean_absolute_difference_as_percent_of_the_mean_size": 4.2, "mean_absolute_difference_in_changes_between_members_as_percent_of_their_mean_size": 4.2}, "CCSD(T) against ωB97M-V": {"on_each_member's_sign": {"agree": 8, "disagree": 0, "too_close_to_tell": 1}, "on_each_pair's_order": {"agree": 33, "disagree": 0, "too_close_to_tell": 3}, "mean_difference": -1.04, "mean_absolute_difference_as_percent_of_the_mean_size": 5.3, "mean_absolute_difference_in_changes_between_members_as_percent_of_their_mean_size": 6.1}}}, {"quantity": "the saddle point's enthalpy over the separate reactants at 298 K, in kJ/mol", "methods_and_checks": ["Single points, in Gaussian bases, on PBE0-D3(BJ) structures, with shared vibrational and spin–orbit terms. CCSD(T) is in a triple-zeta basis, with MP2's correction to quadruple zeta. A member may never have been made. The check that follows covers only the members that are marked as within it. A check on 9 measured activation energies (of β-hydride elimination from alkyls of B, Al and Ga, and of the decay of SiH4, Si2H6 and GeH4) missed its marks, as only 5 gave a saddle in PBE0. With ωB97M-V added for such saddles, 9 of the same cases give one, and ωB97M-V is off by a mean of 10 kJ/mol (6.3%), and most on Si2H6, whose saddle lies under its products. Its changes between like molecules are 83% off, and too few are clear for a verdict. Any complex of the two reactants isn't calculated here. Where a Lewis acid meets a base such as NH3 or H2O, the barrier from their complex can be higher by 100 kJ/mol or more."], "members": [{"member": "SnMe4 (X = Me)", "ωB97M-V": 172.0, "PBE0-D3(BJ)": 160.8, "r²SCAN-D4": 152.6, "ωB97M(2)": 176.8, "CCSD(T)": 177.3}, {"member": "SnEt4 (X = Et)", "ωB97M-V": 170.8, "PBE0-D3(BJ)": 158.4, "r²SCAN-D4": 150.0, "ωB97M(2)": 175.2, "CCSD(T)": 175.2}, {"member": "SnF4 (X = F)", "note": "The saddle lies below the separate reactants, which first bind to each other. In enthalpy the saddle lies below the separate products, so parting those takes more than this barrier.", "ωB97M-V": -6.5, "PBE0-D3(BJ)": -13.0, "r²SCAN-D4": -15.3, "ωB97M(2)": -2.8, "CCSD(T)": -4.6}, {"member": "SnCl4 (X = Cl)", "note": "In enthalpy the saddle lies below the separate products, so parting those takes more than this barrier.", "ωB97M-V": 61.3, "PBE0-D3(BJ)": 50.5, "r²SCAN-D4": 47.8, "ωB97M(2)": 63.0, "CCSD(T)": 62.3}, {"member": "SnBr4 (X = Br)", "note": "In enthalpy the saddle lies below the separate products, so parting those takes more than this barrier.", "ωB97M-V": 73.7, "PBE0-D3(BJ)": 62.2, "r²SCAN-D4": 58.9, "ωB97M(2)": 74.1, "CCSD(T)": 71.1}, {"member": "SnI4 (X = I)", "note": "PBE0-D3(BJ) gave no saddle here that could be followed down to both sides, so for this barrier the structures and vibrations of the saddle and the reactants are ωB97M-V's. In enthalpy the saddle lies below the separate products, so parting those takes more than this barrier.", "ωB97M-V": 85.1, "PBE0-D3(BJ)": 75.6, "r²SCAN-D4": 70.2, "ωB97M(2)": 85.8, "CCSD(T)": 82.1}, {"member": "Sn(NMe2)4 (X = NMe2, dimethylamido)", "ωB97M-V": 36.4, "PBE0-D3(BJ)": 25.1, "r²SCAN-D4": 17.5, "ωB97M(2)": 38.1, "CCSD(T)": 39.0}, {"member": "Sn(NEtMe)4 (X = NEtMe, ethylmethylamido)", "ωB97M-V": 38.7, "PBE0-D3(BJ)": 26.5, "r²SCAN-D4": 19.4, "ωB97M(2)": 38.7}, {"member": "Sn(NEt2)4 (X = NEt2, diethylamido)", "ωB97M-V": 42.5, "PBE0-D3(BJ)": 30.2, "r²SCAN-D4": 22.5, "ωB97M(2)": 43.1}, {"member": "Sn(OMe)4 (X = OMe, methoxo)", "note": "The saddle lies below the separate reactants, which first bind to each other. In enthalpy the saddle lies below the separate products, so parting those takes more than this barrier.", "ωB97M-V": -0.1, "PBE0-D3(BJ)": -7.7, "r²SCAN-D4": -13.4, "ωB97M(2)": 3.2, "CCSD(T)": 3.1}, {"member": "Sn(OEt)4 (X = OEt, ethoxo)", "note": "In enthalpy the saddle lies below the separate products, so parting those takes more than this barrier.", "ωB97M-V": 7.2, "PBE0-D3(BJ)": -0.6, "r²SCAN-D4": -4.4, "ωB97M(2)": 10.3, "CCSD(T)": 9.9}, {"member": "Sn(OiPr)4 (X = OiPr, isopropoxo)", "note": "In enthalpy the saddle lies below the separate products, so parting those takes more than this barrier.", "ωB97M-V": 14.6, "PBE0-D3(BJ)": 6.4, "r²SCAN-D4": 2.1, "ωB97M(2)": 15.5}, {"member": "Sn(OtBu)4 (X = OtBu, tert-butoxo)", "note": "In enthalpy the saddle lies below the separate products, so parting those takes more than this barrier.", "ωB97M-V": 32.6, "PBE0-D3(BJ)": 23.3, "r²SCAN-D4": 20.8, "ωB97M(2)": 36.6}], "agreement": {"margin": 4.0, "all methods": {"on_each_member's_sign": {"agree": 9, "disagree": 1, "too_close_to_tell": 3}, "on_each_pair's_order": {"agree": 71, "disagree": 0, "too_close_to_tell": 7}}, "PBE0-D3(BJ) against ωB97M-V": {"on_each_member's_sign": {"agree": 11, "disagree": 0, "too_close_to_tell": 2}, "on_each_pair's_order": {"agree": 73, "disagree": 0, "too_close_to_tell": 5}, "mean_difference": -10.0, "mean_absolute_difference_as_percent_of_the_mean_size": 17.6, "mean_absolute_difference_in_changes_between_members_as_percent_of_their_mean_size": 3.7}, "r²SCAN-D4 against ωB97M-V": {"on_each_member's_sign": {"agree": 10, "disagree": 1, "too_close_to_tell": 2}, "on_each_pair's_order": {"agree": 71, "disagree": 0, "too_close_to_tell": 7}, "mean_difference": -15.4, "mean_absolute_difference_as_percent_of_the_mean_size": 26.9, "mean_absolute_difference_in_changes_between_members_as_percent_of_their_mean_size": 7.2}, "ωB97M(2) against ωB97M-V": {"on_each_member's_sign": {"agree": 11, "disagree": 0, "too_close_to_tell": 2}, "on_each_pair's_order": {"agree": 73, "disagree": 0, "too_close_to_tell": 5}, "mean_difference": 2.25, "mean_absolute_difference_as_percent_of_the_mean_size": 4.0, "mean_absolute_difference_in_changes_between_members_as_percent_of_their_mean_size": 3.1}, "CCSD(T) against ωB97M-V": {"on_each_member's_sign": {"agree": 8, "disagree": 0, "too_close_to_tell": 1}, "on_each_pair's_order": {"agree": 35, "disagree": 0, "too_close_to_tell": 1}, "mean_difference": 1.72, "mean_absolute_difference_as_percent_of_the_mean_size": 4.4, "mean_absolute_difference_in_changes_between_members_as_percent_of_their_mean_size": 4.2}}}]}